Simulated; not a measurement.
{"formula": "V4O3F9", "space_group": "P1", "property": "surface energy and band edges", "of": {"face": "(1 0 0)", "terminations": ["F, with half a plane of F at 0.11 Å and V at 1.00 Å beneath it as cut", "half a plane of F, with V at 0.33 Å beneath it as cut"]}, "method": {"name": "r²SCAN+U (U = 1 eV on V) on a slab, with HSE06 for the band edges that are marked so", "program": "dft"}, "notes": ["The cut isn't flat, but goes round some atoms.", "The cut breaks 11.1 V–F (1.92 to 2.04 Å) bonds per nm², for the two new faces together.", "The slab's two sides differ, so its energy and stress are their means, and any pair of numbers is in the order of the terminations.", "The slab is bare and stoichiometric. A learned potential (PET-OMat) chose its cut and starting positions, from which r²SCAN+U relaxed it, with its middle held.", "The remaining notes are on the crystal's structure and ground state.", "In our tests on five chlorides and bromides, the gap in r²SCAN with a U was up to 1.5 eV too narrow. We have tested no fluoride, whose gap may be several eV too narrow.", "r²SCAN+U can choose the wrong magnetic order, or give one to a crystal that really has none."], "caution": "Some of these results are doubtful; see the notes after them.", "structure": {"cell": {"a": 5.168, "b": 5.282, "c": 8.854, "alpha": 74.16, "beta": 90.03, "gamma": 61.13}, "sites": [["V", "1a", 0, 0, 0], ["V", "1a", 0.2292, 0.4534, 0.748], ["V", "1a", 0.4824, 0.9823, 0.5044], ["V", "1a", 0.7366, 0.5056, 0.2629], ["O", "1a", 0.1441, 0.2164, 0.9248], ["O", "1a", 0.2711, 0.2501, 0.6298], ["O", "1a", 0.6928, 0.7151, 0.3772], ["F", "1a", 0.1657, 0.2303, 0.3263], ["F", "1a", 0.1883, 0.7216, 0.8801], ["F", "1a", 0.2972, 0.7485, 0.5872], ["F", "1a", 0.3136, 0.7106, 0.1774], ["F", "1a", 0.6481, 0.2365, 0.8367], ["F", "1a", 0.6731, 0.2127, 0.4256], ["F", "1a", 0.7763, 0.2222, 0.1374], ["F", "1a", 0.801, 0.7342, 0.6811], ["F", "1a", 0.8101, 0.7375, 0.079]], "relaxed_in": "r²SCAN+U (U = 1 eV on V)", "starting_structure": "a calculated one from the Materials Project", "slab": {"atoms": 80, "thickness_A": 22.3, "surface_cell": {"a": 5.28, "b": 8.85, "gamma": 74.2}}}, "values": {"mean_surface_energy_J_per_m2": null, "ionisation_energy_eV": null, "electron_affinity_eV": null}, "ground_state": {"method": "r²SCAN+U", "program": "dft", "energy_above_hull_meV_per_atom": 1, "magnetic_order": "ferromagnetic", "kind_of_order_is_decided_in_this_method": false}, "notes_on_the_results": {"notes": ["Those differ slightly, which adds to the error of any difference between the runs, and can by itself fail a check.", "The slab, or the cell that it's set against, may not have kept the crystal's state of spins and orbitals, since the slab has under a quarter of that cell's gap. So its figures are unreliable, and none is given as a value.", "In the slab's middle, the orbitals that have a U started from the crystal's own filling. Near its faces they went on from a thinner slab's, which had started from that too. The free atoms were slightly shaken. Some or all of the outer V ions ended in another filling than the crystal's. The outer ions' other fillings weren't searched, and one may lie lower.", "The remaining notes are on the crystal's structure and ground state.", "The magnetic order is undecided, since the lowest states are too close to rank with confidence."], "on_the_method": {"known_error": "None applies, since it gives no value."}}, "run_times": {"this_property": ["The learned potential PET-OMat, first guess at the structure, which DFT may not use (16 atoms): 14 s on 4 vCPUs (Intel Xeon).", "The learned potential PET-OMat, screening and relaxations of candidate slabs, 7 runs (at most 96 atoms): from 2.1 min (1 face) to 16 min (14 faces) on 16 vCPUs, summing to 36 min.", "r²SCAN+U single point, 42 runs (spin-polarised): from 11 s (16 atoms, 48 k-points) to 33 min (80 atoms, 77 k-points, cell with vacuum) on 16 vCPUs, summing to 3.9 h.", "r²SCAN+U single point, 3 runs (spin-polarised, cell with vacuum): from 21 min (80 atoms, 77 k-points) to 54 min (160 atoms, 42 k-points) on 32 vCPUs (AMD EPYC), summing to 1.7 h.", "r²SCAN+U relaxation in a fixed cell, 15 runs (spin-polarised): from 27 s (16 atoms, 72 k-points, 6 steps) to 19 min (80 atoms, 35 k-points, cell with vacuum, 7 steps) on 16 vCPUs (AMD EPYC), summing to 80 min.", "r²SCAN+U single point with band energies, 2 runs (spin-polarised, cell with vacuum): 5.6 min (80 atoms, 24 k-points, bands at 29 k-points) and 12 min (160 atoms, 12 k-points, bands at 17 k-points) on 16 vCPUs (AMD EPYC).", "r²SCAN+U single point with band energies (16 atoms, 32 k-points, bands at 1 k-point, spin-polarised): 15 s on 4 vCPUs (Intel Xeon).", "HSE06 single point with band energies (16 atoms, 32 k-points, bands at 3 k-points, spin-polarised): 81 s on 16 vCPUs (AMD EPYC).", "HSE06 single point, unfinished (96 atoms, 4 k-points, spin-polarised, cell with vacuum): 5.0 h on 32 vCPUs (AMD EPYC).", "r²SCAN+U single point (80 atoms, 12 k-points, spin-polarised, cell with vacuum): 15 min on 16 vCPUs (AMD EPYC).", "HSE06 single point, 2 runs (48 atoms, spin-polarised, cell with vacuum): 2.4 h (8 k-points) and 6.2 h (12 k-points) on 16 vCPUs (AMD EPYC).", "Together these used 456 vCPU-hours.", "These runs were for 11 cuts of its faces together."]}}